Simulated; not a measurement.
{"formula": "AgCuF3", "space_group": "I4/mmm", "property": "refractive index and optical absorption", "method": {"name": "r²SCAN by independent particles, moved to HSE06's gap, without excitons, local fields, phonons or spin–orbit coupling", "program": "dft", "known_error": "We have no test on magnets, and in our tests on 54 other crystals with direct gaps over 1.2 eV, it missed the refractive index measured below the gap by 3% on average."}, "notes": ["The onsets share the error of HSE06's gap. In our tests on 44 magnetic insulators of 3d metals, HSE06 missed the measured gap, mostly an edge of absorption, by 0.7 eV on average, and was usually too wide.", "Coordinates of k are in the reciprocal axes of the conventional cell.", "The remaining notes are on the crystal's structure and ground state.", "r²SCAN can choose the wrong magnetic order, or give one to a crystal that really has none."], "caution": "Some of these results are doubtful; see the notes after them.", "values": {"refractive_index_at_long_wavelengths": 1.78, "electronic_permittivity": 3.17, "refractive_index_at_589_nm": 1.84, "birefringence_at_long_wavelengths": 0.001, "birefringence_at_589_nm": 0.004, "abbe_number": null, "onset_of_direct_absorption_at_1_per_μm_eV": 3.4, "onset_above_band_gap_eV": 0.67, "onset_of_direct_absorption_at_10_per_μm_eV": 3.66, "direct_absorption_at_589_nm_per_μm": 0, "efficiency_of_an_ideal_solar_cell_0.5_μm_thick_by_direct_absorption_percent": 2.6}, "structure": {"cell": {"a": 5.573, "c": 8.079}, "sites": [["Ag", "4d", 0, 0.5, 0.25], ["Cu", "2a", 0, 0, 0], ["Cu", "2b", 0, 0, 0.5], ["F", "4e", 0, 0, 0.23], ["F", "8h", 0.2592, 0.2592, 0]], "relaxed_in": "r²SCAN", "starting_structure": "a calculated one from the Alexandria database"}, "ground_state": {"method": "r²SCAN", "program": "dft", "energy_above_hull_meV_per_atom": 41, "magnetic_order": "ferrimagnetic", "kind_of_order_is_decided_in_this_method": false}, "notes_on_the_results": {"notes": ["Every transition is moved up by 2.40 eV, which makes the least direct gap 2.73 eV, as in HSE06. That is also its band gap.", "The transition across r²SCAN's least direct gap, at the zone-boundary point k = (0, 0, 1), is forbidden or nearly so: its Kane energy 2|p|²/m is under 0.01 eV. No transition at that point up to 3.0 eV higher has a mean Kane energy of 1 eV.", "Direct absorption that is under 1 per μm, but can still matter in a thick piece, begins at the least direct gap of 2.73 eV.", "Some polarisation reaches 1 per μm at 3.35 eV, and at 3.45 eV all of them do, a spread of 0.10 eV. By axis, it is first reached at 3.35 eV across c and 3.45 eV along c.", "Up to 10 eV, the mean ε₂, smoothed by 0.1 eV, has peaks of 2.9 at 3.8 eV, 4.1 at 4.6 eV, 1.4 at 7.8 eV and 1.6 at 9.3 eV.", "The mean index rises by 0.0591 from 656 to 486 nm, for an Abbe number of 14.3, which doesn't count, since the crystal absorbs at or near those wavelengths.", "Sunlight (AM1.5G) offers 3.7 mA/cm² above the band gap of 2.73 eV, of which a film 500 nm thick on a mirror, with no reflection at its front, absorbs 1.2. With only the radiative loss of a perfect absorber with that gap, a film's efficiency would be 2.6%. That is as uncertain as the absorption near the edge.", "The shift exceeds the gap that it corrects, so the strength of the absorption near the edge is uncertain. Where that absorption is strong, the index is uncertain too, even at long wavelengths. In a magnet one shift for all transitions is crude, and those within an ion's own shell, which colour many such crystals, are missing.", "The remaining notes are on the crystal's structure and ground state.", "The crystal's relaxation began in space group Pm-3m with 5 atoms in the primitive cell, and didn't keep that symmetry.", "The crystal lies 41 meV per atom above another structure of this formula, one from the Materials Project in space group P-1.", "Its opposed Cu moments are equal, as in an antiferromagnet, and it counts as ferrimagnetic only because no symmetry relates their sites.", "Against the structure on which the magnetic orders were first compared, the lowest one's relaxation strains the crystal by up to 2.3% and shifts atoms by up to 0.16 Å.", "Without a U, the gap in r²SCAN of a compound with moments on an open d shell can be several times too narrow."]}, "run_times": {"this_property": ["HSE06 single point with band energies (10 atoms, 75 k-points, bands at 5 k-points, spin-polarised): 39 s on 16 vCPUs (Intel Xeon).", "r²SCAN single point with independent-particle optics (10 atoms, 7×7×7 k-mesh, 88 bands, k·p interpolation between the k-points, spin-polarised): 73 s on 4 vCPUs (Intel Xeon).", "r²SCAN single point with independent-particle optics (10 atoms, 7×7×7 k-mesh, 1 k-point for the optics, 13 empty bands, spin-polarised): 50 s on 4 vCPUs (Intel Xeon).", "Together these used 19 vCPU-minutes."]}}